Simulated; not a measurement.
{"formula": "LaBi3", "space_group": "I4/mmm", "property": "orbital make-up of the electronic states", "method": {"name": "r²SCAN+rVV10, with Löwdin's projections of the states", "program": "our DFT code", "known_error": "In our tests on 61 crystals, our DFT code and VASP agreed within 0.05 eV on a centre and 1 point on a share nine times in ten, but another choice of orbitals often changes a share by 10 to 60% of itself, and typically moves a centre by 0.1 eV, or by 0.3 for an early metal's d and 0.7 for a metal's p."}, "notes": ["Our DFT code projects the states on free atoms' orbitals, made orthogonal by Löwdin's method, and our own script averages over energy, so counts and shares are approximate.", "A shell's centre is the mean energy of the middle 80% of its filled states, over all its element's atoms, and its marks are the means around their 10% and 90% points. Its count includes its share of the bonds, so a formally empty shell has one too.", "Energies are from the Fermi level, and states are counted down to −12 eV, or −17 for La 5d, Bi 6s and Bi 6p. A shell may have gaps between its marks, so its centre is a mean and needn't be a level. Weight in a distant band can pull a mark far out, and the centre too.", "Densities of states are of both spins, and are converged to about 5%, except beside narrow peaks and in dips. Those at the Fermi level are averaged over about 0.1 eV, so beside a steep edge they take in its tail.", "The rest of the states lies in shells that aren't named, such as most elements' outer s, or in no orbital, as between the atoms. Most metals' empty p shells aren't projected on, so their neighbours' counts and shares take in part of that weight.", "The d shell of La is wide enough to take in part of the neighbours' states, so its weight in the filled states and at the Fermi level can be too high.", "The f shell of La is empty in the free atom, so its count is mixed in from other states, and its weight in the filled states and at the Fermi level depends much on the projection.", "These states are calculated without spin–orbit coupling, which would split Bi 6p."], "caution": "The crystal's structure or ground state is in some doubt; see the notes after the results.", "values": {"filled_shells": {"La 5d": {"electrons_per_atom": 2.2, "centre_eV": null, "lower_mark_eV": null, "upper_mark_eV": -0.4}, "La 4f": {"electrons_per_atom": 0.2, "centre_eV": -1.01, "lower_mark_eV": -4.4, "upper_mark_eV": -0.1}, "Bi 6s": {"electrons_per_atom": 1.8, "centre_eV": -10.77, "lower_mark_eV": -12.2, "upper_mark_eV": -6.8}, "Bi 6p": {"electrons_per_atom": 3.2, "centre_eV": -2.53, "lower_mark_eV": -5.4, "upper_mark_eV": -0.5}}, "states_at_the_fermi_level_per_eV_per_atom": 0.64, "mean_states_per_eV_per_atom_in_ranges_from_the_fermi_level": {"−1.5 to 0 eV": 0.66, "−0.3 to 0 eV": 0.73, "0 to 0.3 eV": 0.57, "0 to 1.5 eV": 0.55}, "shares_at_the_fermi_level_percent": {"Bi 6p": 68, "La 5d": 17, "La 4f": 8, "Bi 6s": 4, "the rest": 3}, "states_at_the_fermi_level_per_eV_per_atom_of_its_element": {"La 5d": 0.44, "La 4f": 0.19, "Bi 6s": 0.036, "Bi 6p": 0.58}}, "structure": {"cell": {"a": 4.712, "c": 11.209}, "sites": [["La", "2a", 0, 0, 0], ["Bi", "2b", 0, 0, 0.5], ["Bi", "4d", 0, 0.5, 0.25]], "relaxed_in": "r²SCAN+rVV10", "starting_structure": "a calculated one from the Alexandria database"}, "ground_state": {"method": "r²SCAN+rVV10", "program": "our DFT code", "energy_above_hull_meV_per_atom": 56, "magnetic_order": "none"}, "notes_on_the_results": {"notes": ["Part of La 5d lies far down, among the s bands, which pull its lower mark down to −8.9 eV, and can pull its centre too, which comes out at −2.43 eV, so neither is given as a value.", "Within 1.5 eV of the Fermi level the density of states, per eV and atom and averaged over about 0.1 eV, is highest (0.89) at −1.20 eV. Within 1.5 eV of the Fermi level it is lowest (0.45) at +1.20 eV.", "The remaining notes are on the crystal's structure and ground state.", "Another structure of this formula, one from the Materials Project in space group Pm-3m, lies 28 meV per atom below the crystal."]}, "run_times": {"this_property": ["Our DFT code, r²SCAN+rVV10 single point with density of states (4 atoms, 8×8×8 k-mesh, 15×15×15 k-mesh for the density of states): 8 s on 16 vCPUs (AMD EPYC)."]}}